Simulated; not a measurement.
{"formula": "BaPbO3", "space_group": "Imma", "property": "Seebeck coefficient against doping and temperature", "of": {"carriers": "holes"}, "method": {"name": "Boltzmann equation at a constant relaxation time, on HSE06's bands with spin–orbit coupling", "program": "The DFT code and BoltzTraP2 26.3.1", "known_error": "In our tests on 16 doped crystals with gaps under 1 eV in r²SCAN, it missed 66 measured coefficients by 20 μV/K in the median, and nine in ten by under 70. Our tests had bands that were fitted to HSE06's levels at fewer k-points."}, "notes": ["The undoped values hang on the gap, and the coefficient above all on the assumption that electrons and holes have the same relaxation time. At 300 K they hold only for a perfect crystal, since a real one's defects can outnumber so few carriers.", "Each mass is that of one parabolic band with as many holes and the same conductivity or Seebeck coefficient. Those are of the holes alone, and count the undoped crystal's own among them.", "The values without an axis are for grains of all orientations side by side.", "While one sign of carrier conducts, the coefficient depends on how the relaxation time changes with energy, and not on its length. The second set of values has scattering in proportion to the density of states, which in doped crystals missed measurements by more, nearly always falling short, and sometimes had the wrong sign.", "The highest power factor is sought among the dopings of 10¹⁷ to 10²¹ per cm³ that give the coefficient the carriers' own sign, and leave the Fermi level within 0.5 eV of the gap.", "Doping only moves the Fermi level in the static crystal's bands, which is crude at 10²¹ per cm³. Phonon drag and polarons are left out, and whether the crystal can be so doped or so heated isn't calculated."], "caution": "Some of these results are doubtful; see the notes after them.", "values": {"net_doping_per_cm3": [1e+18, 1e+19, 1e+20, 1e+21], "seebeck_coefficient_microvolt_per_K": {"300 K": [616, 419, 230, 78], "600 K": [258, 497, 312, 127], "900 K": [-56, 212, 345, 159]}, "seebeck_coefficient_with_scattering_by_density_of_states_microvolt_per_K": {"300 K": [560, 362, 170, 62], "600 K": [-417, 260, 262, 99], "900 K": [-296, -306, 173, 123]}, "seebeck_coefficient_by_axis_microvolt_per_K": {"a": {"300 K": [600, 402, 212, 71], "600 K": [300, 484, 298, 120], "900 K": [-29, 234, 336, 153]}, "b": {"300 K": [781, 580, 363, 103], "600 K": [146, 552, 368, 150], "900 K": [-102, 172, 375, 178]}, "c": {"300 K": [606, 408, 218, 70], "600 K": [277, 486, 300, 118], "900 K": [-49, 215, 335, 151]}}, "conductivity_over_relaxation_time_1e18_per_ohm_m_s": {"300 K": [0.041, 0.41, 4.0, 36], "600 K": [0.072, 0.37, 3.6, 33], "900 K": [0.6, 0.6, 3.2, 29]}, "conductivity_over_relaxation_time_by_axis_1e18_per_ohm_m_s": {"a": {"300 K": [0.065, 0.65, 6.2, 44], "600 K": [0.094, 0.51, 4.9, 41], "900 K": [0.72, 0.75, 4.2, 36]}, "b": {"300 K": [0.0097, 0.099, 1.2, 26], "600 K": [0.048, 0.2, 2.1, 25], "900 K": [0.5, 0.46, 2.3, 23]}, "c": {"300 K": [0.049, 0.49, 4.7, 36], "600 K": [0.075, 0.39, 3.8, 32], "900 K": [0.59, 0.6, 3.3, 28]}}, "undoped_seebeck_coefficient_microvolt_per_K": {"300 K": -222, "600 K": -112, "900 K": -85}, "undoped_seebeck_coefficient_with_scattering_by_density_of_states_microvolt_per_K": {"300 K": -801, "600 K": -417, "900 K": -291}, "undoped_seebeck_coefficient_by_axis_microvolt_per_K": {"a": {"300 K": -74, "600 K": -64, "900 K": -60}, "b": {"300 K": -639, "600 K": -213, "900 K": -128}, "c": {"300 K": -138, "600 K": -89, "900 K": -78}}, "undoped_conductivity_over_relaxation_time_1e18_per_ohm_m_s": {"300 K": 0.00025, "600 K": 0.075, "900 K": 0.63}, "undoped_conductivity_over_relaxation_time_by_axis_1e18_per_ohm_m_s": {"a": {"300 K": 0.00032, "600 K": 0.091, "900 K": 0.74}, "b": {"300 K": 0.00017, "600 K": 0.059, "900 K": 0.53}, "c": {"300 K": 0.00026, "600 K": 0.075, "900 K": 0.61}}, "undoped_carriers_of_each_sign_per_cm3": {"300 K": 1900000000000000.0, "600 K": 6.2e+17, "900 K": 5.4e+18}, "fermi_level_below_the_valence_band_top_eV": {"300 K": [-0.12, -0.06, 0.01, 0.12], "600 K": [-0.29, -0.18, -0.06, 0.1], "900 K": [-0.36, -0.31, -0.14, 0.07]}, "conductivity_mass_in_electron_masses": {"300 K": [0.68, 0.68, 0.7, 0.79], "600 K": [0.77, 0.77, 0.78, 0.86], "900 K": [0.87, 0.87, 0.88, 0.96]}, "seebeck_mass_in_electron_masses": {"300 K": [2.6, 2.6, 2.7, 2.7], "600 K": [2.6, 2.6, 2.6, 2.4], "900 K": [2.4, 2.4, 2.4, 2.2]}, "highest_power_factor_over_relaxation_time_1e10_W_per_m_K2_s": {"300 K": 28, "600 K": 57, "900 K": 75}, "doping_at_that_power_factor_per_cm3": {"300 K": 4e+20, "600 K": 6e+20, "900 K": 8e+20}, "seebeck_coefficient_at_that_power_factor_microvolt_per_K": {"300 K": 133, "600 K": 165, "900 K": 178}, "gap_of_these_bands_eV": 0.48}, "structure": {"cell": {"a": 6.047, "b": 8.537, "c": 6.118}, "sites": [["Ba", "4e", 0, 0.25, 0.4953], ["Pb", "4a", 0, 0, 0], ["O", "4e", 0, 0.25, 0.9352], ["O", "8g", 0.25, 0.036, 0.25]], "relaxed_in": "r²SCAN", "starting_structure": "a measured one from the Crystallography Open Database"}, "ground_state": {"method": "r²SCAN", "program": "dft", "energy_above_hull_meV_per_atom": 0, "magnetic_order": "none"}, "notes_on_the_results": {"notes": ["HSE06's levels were calculated at every k-point. A rough fit to them, from r²SCAN's bands, served only to choose the first of those k-points.", "The bands have a gap of 0.48 eV, against a gap of 0.27 eV in r²SCAN with spin–orbit coupling.", "Within 0.3 eV of their top, the valence bands have maxima at Γ (one valley) and at Γ (one valley, 0.09 eV lower).", "The sums count the calculated bands' states within 1.2 eV of the band edges, with BoltzTraP2's limit on the Fermi function's argument (fd._FD_XMAX) set to 60. For the second set, our script finds the mean squared velocity at each energy in bins of 0.005 meV, on up to eight randomly shifted k-meshes.", "BoltzTraP2 interpolated the bands from 379 k-points that symmetry leaves distinct, and misses further points near the edges by about 1 meV. As a check, the sums were repeated with those further points in the interpolation, with other random shifts. That changes the given tables of Seebeck coefficients and conductivities by 1% or less, with a coefficient's size taken as at least 86 μV/K and at most 500.", "The undoped crystal's own electrons and holes change the coefficient by 10 μV/K or more up to 10¹⁹ per cm³ at 600 K and up to 10¹⁹ at 900 K, and the second set's often at heavier doping and lower temperature too. Those values, of which some even have their sign reversed, hang on the gap, and on giving electrons and holes the same relaxation time.", "The remaining notes are on the crystal's structure and ground state.", "In r²SCAN, a gap as narrow as this crystal's is often half the real one, or less."]}, "run_times": {"this_property": ["r²SCAN+SOC single point with band energies, 7 runs (10 atoms, 5×5×5 k-mesh): from 6 s (bands at 8 k-points) to 29 s (bands at 143 k-points) on 16 vCPUs (AMD EPYC), summing to 2.0 min.", "Gaussian-process model of a hybrid's correction to the bands, 4 runs: 2 to 4 s each on 4 vCPUs (Intel Xeon), summing to 11 s.", "HSE06+SOC single point with band energies, 3 runs (10 atoms, 3×3×3 k-mesh, light settings): from 48 s (bands at 25 k-points) to 67 s (bands at 20 k-points) on 16 vCPUs (AMD EPYC), summing to 2.7 min.", "HSE06+SOC single point with band energies, 3 runs (10 atoms, 3×3×3 k-mesh, light settings): from 62 s (bands at 5 k-points) to 14 min (bands at 224 k-points) on 16 vCPUs (Intel Xeon), summing to 25 min.", "BoltzTraP2, band interpolation and Boltzmann transport, 2 runs (10 atoms, 8 bands): 9 s (379 irreducible k-points) and 15 s (411 irreducible k-points) on 4 vCPUs.", "BoltzTraP2, band interpolation and search for valleys (10 atoms, 8 bands, 379 irreducible k-points): 3 s on 4 vCPUs (Intel Xeon).", "Together these used 7.9 vCPU-hours."]}}